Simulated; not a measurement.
{"formula": "Cs2CrF6", "space_group": "Fm-3m", "property": "band gap and magnetic moments under pressure", "method": {"name": "r²SCAN+U (U = 1 eV on Cr), from cells of slightly less and more volume with the shape and atoms relaxed, at 0 K", "program": "dft", "known_error": "In our tests of r²SCAN on nine mostly stiff crystals without moments, the gap's dE/d ln V was on average 1.0 eV from the measured one and its dE/dP 7 meV per GPa, though a soft crystal's error per GPa can be many times that, and those tests say nothing of a magnet's slopes."}, "notes": ["The remaining notes are on the crystal's structure and ground state.", "In our tests on five chlorides and bromides, the gap in r²SCAN with a U was up to 1.5 eV too narrow. We have tested no fluoride, whose gap may be several eV too narrow.", "r²SCAN+U can choose the wrong magnetic order, or give one to a crystal that really has none."], "caution": "Some of these results are doubtful; see the notes after them.", "values": {"gap_slope_with_pressure_meV_per_GPa": -25.3, "gap_slope_with_log_volume_eV": 0.47, "least_direct_gap_slope_with_log_volume_eV": 0.27, "log_moment_slope_with_log_volume": 0.01, "hydrostatic_bulk_modulus_GPa": 18.4}, "structure": {"cell": {"a": 8.959}, "sites": [["Cs", "8c", 0.25, 0.25, 0.25], ["Cr", "4a", 0, 0, 0], ["F", "24e", 0.2044, 0, 0]], "relaxed_in": "r²SCAN+U (U = 1 eV on Cr)", "starting_structure": "a calculated one from the Materials Project"}, "ground_state": {"method": "r²SCAN+U", "program": "dft", "energy_above_hull_meV_per_atom": 0, "band_gap_eV": 1.23, "magnetic_order": "ferromagnetic", "kind_of_order_is_decided_in_this_method": false}, "notes_on_the_results": {"notes": ["With 2% less and more volume (steps of 0.02 in ln V), and the shape and atoms relaxed, in the same magnetic order, the pressure changes by +0.39 and −0.35 GPa, which is a bulk modulus of 18.4 GPa.", "The r²SCAN+U gap changes by −10 meV when squeezed and by +9 meV when stretched, so dE/d ln V is 0.47 eV and dE/dP is −25.3 meV per GPa.", "The least direct gap changes by −6 meV when squeezed and by +5 meV when stretched, so its dE/d ln V is 0.27 eV and its dE/dP is −14.7 meV per GPa.", "The integral of the spin density's size, which is 0.24 μB per atom, changes by −0.01% when squeezed and by +0.01% when stretched, so d ln m/d ln V is 0.01. The net moment doesn't change.", "A slope of under 1 eV in the volume is within the method's error, so even its sign is unsure.", "The remaining notes are on the crystal's structure and ground state.", "The magnetic order is undecided, since the lowest states are too close to rank with confidence."]}, "run_times": {"this_property": ["r²SCAN+U relaxation in a fixed cell, 5 runs (9 atoms, 6×6×6 k-mesh, spin-polarised): from 11 s (1 step) to 16 s (3 steps) on 16 vCPUs (AMD EPYC), summing to 61 s.", "r²SCAN+U single point with band energies, 3 runs (9 atoms, 6×6×6 k-mesh, bands at 35 k-points, spin-polarised): 23 to 27 s each on 4 vCPUs (AMD EPYC), summing to 77 s.", "Together these used 21 vCPU-minutes."]}}